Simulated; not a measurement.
{"fragment": "TiCl2", "formula": "TiCl2", "covered_by": "Si*, 18 in the cell, or 13.2 a nm²", "face": "C54-TiSi₂(111)", "about": "Part of a network of reactions for the thermal atomic layer deposition of TiSi2 on itself. The slab was cut from the crystal at rev-vdW-DF2's lattice (a = 4.805, b = 8.267, c = 8.541 Å), and is 6.9 Å thick, with its lowest 42% of atoms held and Si outermost. In rev-vdW-DF2 it had the lowest surface energy of 26 endings of 9 low-index faces that aren't polar, each in its smallest cell, at chemical potentials midway between those of the film's equilibria with its two neighbouring solids. In rev-vdW-DF2's tests of this slab with Cl, CO and an adatom, a finer k-mesh than the energies' moved an energy of adsorption by up to 0.01 eV (1.1%), a wider cell (where the site was the same) by 0.006 eV (0.5%), and more held layers by 0.04 eV (3.5%), where the percentages are of those energies' mean size. The film is taken to be this form of the crystal, though it may grow in another, or be amorphous.", "method": "Plane-wave PAW DFT in our DFT code. rev-vdW-DF2 made the structures and vibrations, from starts that learned potentials proposed, and r²SCAN+rVV10, optB88-vdW and RPBE are single points on those structures. optB88-vdW is close kin to rev-vdW-DF2, so their agreement shows little. RPBE has no dispersion, so it binds large fragments too weakly, to the slab and to each other. A star marks what is adsorbed. Energies are electronic, with no zero-point energy unless they say so. PET-MAD ran with D3 dispersion. The slab is Ti24Si48, with its lowest 30 atoms held, in a cell of 1.36 nm² by 25 Å, with a dipole correction. Its k-mesh is 2×2 shifted for structures and 3×3 for energies, which are extrapolated from a Gaussian smearing of 0.2 eV. Each energy had a search for lower electronic states. rev-vdW-DF2's also tested for a magnet, and the other methods have spin only where it found one. In a bond or a structure the slab's atoms are marked (s) and the layer's (l), and z is from the slab's highest atom under the layer alone. Atoms count as bonded within 1.22 times the sum of their covalent radii plus 0.1 Å, and hollows of different stacking aren't told apart. Wavenumbers are with the slab held still, so by the reduced mass the stretch of a bond to one of its atoms is too low, by up to about half where that atom is much the lighter. The layer is held still too, so the stretch of a heavy atom's bond to one of its light atoms can be several times too low. The layer serves as the surface. Its atoms stay near their places in the lowest arrangement found in which all touch the slab, and none of the slab's moves by over about 1.8 Å. Each energy is taken against that layer alone. Whatever the equation names is added to the whole layer. Whether such a layer would form, or last at a process's temperature, isn't tested here.", "the_layer_alone_in_rev-vdW-DF2": {"copies_by_their_bonds": {"Si to 4 Si and 2 Ti": 6, "Si to 2 Si and 1 Ti": 6, "Si to 3 Si and 1 Ti": 3, "Si to 1 Si": 3}, "contacts_of_bonding_length_between_copies": {"Si–Si": 27}, "it_rebuilds_the_face": "It moves atoms of the slab by up to about 1.1 Å."}, "known_errors": ["Against 9 binding energies of H, O and small molecules on Ru, Rh and Ir, derived from measurements, the mean absolute error was 0.33 eV (29% of the mean size) in rev-vdW-DF2, 0.49 (43%) in r²SCAN+rVV10, 0.33 (29%) in optB88-vdW and 0.29 (25%) in RPBE. In rev-vdW-DF2, all of them were too strong. RPBE's error is mostly that of NH₃ and two alkanes, which it binds too weakly or not at all. In rev-vdW-DF2, 7 differences between them of over 0.2 eV (0.61 on average) were 25% off, and 100% had the right sign. So rev-vdW-DF2 missed our pass mark (0.2 eV and 25%, with differences under 50% off and 85% right in sign). Trends between faces are barely tested. No measured case had a halogen, a precursor or a large ligand, or was on Mo or a compound.", "In all 26 whole reactions that were checked against tabulated enthalpies (of metal halides, carbonyls and RuO₄), all four methods put the way from the gaseous precursor to the film too far uphill, by a mean 1.6 to 1.9 eV a molecule (47% to 57% of the mean size). Their spread doesn't show this error, and how it's shared among the steps is unknown.", "That check is of clean faces. Among spectators only two values were checked, water's binding among O on Ru and CO's barrier to burning among O on Rh (with 0.44 of a layer, against the measured 0.5), and the mean absolute error was 0.18 eV (20% of the mean size) in rev-vdW-DF2, 0.33 (37%) in r²SCAN+rVV10, 0.18 (21%) in optB88-vdW and 0.27 (30%) in RPBE. These are too few for a pass.", "A lower arrangement may exist. A fragment that is no step's reactant has seldom had such a start.", "Of 161 random states and tops on covered faces, a search twice as long from another seed found one lower by over 0.1 eV for 29 (18%), by 1.12 eV at most, and only a higher one for 25. It found one for 1 of the 2 that had none.", "In 14 random cases with no spin in the narrower cells, VASP's r²SCAN+rVV10 gave the saddles' heights over their two ends within 0.008 eV of this program's on average (1.0% of their mean size), and 0.04 eV at worst."], "search": "The learned potential PET-MAD relaxed 112 starts, and then 64 changes to the lowest. Another learned potential relaxed the lowest again, with more starts. DFT relaxed 3 of the proposed structures.", "reaction": "Ti(solid) + 2 HCl(g) → TiCl2* + H2(g)", "its_energy_eV": {"covered": {"rev-vdW-DF2": -3.82, "r²SCAN+rVV10": -4.15, "optB88-vdW": -3.98, "RPBE": -3.22, "range": "0.93 eV, 25% of their mean size (0.33 eV without RPBE)", "signs": "agree"}}, "in_rev-vdW-DF2": {"bonded": "Ti to 4 Si", "bonds_to_the_slab_Å": {"Ti1–Si(l)": [2.49, 2.56, 2.71, 2.96]}, "own_bonds_Å": {"Ti1–Cl2": 2.21, "Ti1–Cl3": 2.24}, "bader_charge_e": 0.41, "bader_charges_e": {"Ti1": 1.53, "Cl2": -0.56, "Cl3": -0.57}, "work_function_eV": {"the_layer_alone": 4.98, "with_it": 5.26}, "wavenumbers_cm-1": "42 60 61 84 102 185 238 385 439", "structure_Å": "Ti1 0.00 0.00 2.99; Cl2 -1.19 -0.13 4.86; Cl3 2.19 -0.15 3.44; Si(l) -2.09 0.26 1.29; Si(l) 0.10 -1.59 0.99; Si(l) 0.97 0.90 0.34; Si(l) -0.10 2.30 2.06"}, "notes": ["So that value says nothing of the layer's effect, and isn't given."], "run_times": ["a search for a fragment's layers with the learned potential PET-MAD (102 atoms): 2,171 s on 16 vCPUs (AMD EPYC).", "anneals by molecular dynamics, and relaxations with a learned potential, and not DFT (90 atoms): 84 s on one shared H100.", "relaxations with a learned potential, and not DFT, 2 runs (90 to 93 atoms): 1 to 19 s each on one shared H100.", "rev-vdW-DF2 relaxation of a slab in our DFT code, 8 runs (90 to 93 atoms): 55 to 302 s each on 16 vCPUs (AMD EPYC, Intel Xeon).", "rev-vdW-DF2 single point on a slab in our DFT code, with a search for lower electronic states, 5 runs (90 to 93 atoms): 19 to 709 s each on 16 vCPUs (AMD EPYC, Intel Xeon).", "a search for a fragment's poses with the learned potential PET-MAD (93 atoms): 420 s on 16 vCPUs (Intel Xeon).", "r²SCAN+rVV10 single point on a slab in our DFT code, with a search for lower electronic states, 2 runs (90 to 93 atoms): 148 to 379 s each on 16 vCPUs (AMD EPYC, Intel Xeon).", "optB88-vdW single point on a slab in our DFT code, with a search for lower electronic states, 2 runs (90 to 93 atoms): 87 to 147 s each on 16 vCPUs (Intel Xeon).", "RPBE single point on a slab in our DFT code, with a search for lower electronic states, 2 runs (90 to 93 atoms): 35 to 45 s each on 16 vCPUs (AMD EPYC, Intel Xeon).", "rev-vdW-DF2 force constants of an adsorbate by finite differences in our DFT code (93 atoms): 217 s on 16 vCPUs (AMD EPYC)."]}